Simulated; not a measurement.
{"fragment": "cyclo[C(CH3)(SiH)CHCHCHCH]", "formula": "SiC6H8", "face": "ZrSi₂(021)", "about": "Part of a network of reactions for the thermal atomic layer deposition of ZrSi2 on itself. The slab was cut from the crystal at rev-vdW-DF2's lattice (a = 3.698, b = 14.789, c = 3.674 Å), and is 8.9 Å thick, with its lowest 56% of atoms held and Si outermost. In rev-vdW-DF2 it had the lowest surface energy, by only 2.8%, of 36 endings of 9 low-index faces that aren't polar, each in its smallest cell, at chemical potentials midway between those of the film's equilibria with its two neighbouring solids. In rev-vdW-DF2's tests of this slab with Cl, CO and an adatom, a finer k-mesh than the energies' moved an energy of adsorption by up to 0.02 eV (1.3%), a wider cell (where the site was the same) by 0.03 eV (2.3%), and more held layers by 0.10 eV (7.1%), where the percentages are of those energies' mean size. By rev-vdW-DF2's static energies this ending would take up more Si even at the film's Si-poor limit, so a lone fragment here binds to a face that would probably be partly covered.", "method": "Plane-wave PAW DFT. rev-vdW-DF2 made the structures and vibrations, from starts that learned potentials proposed, and r²SCAN+rVV10, optB88-vdW and RPBE are single points on those structures. optB88-vdW is close kin to rev-vdW-DF2, so their agreement shows little, and RPBE has no dispersion, so it binds large fragments too weakly. A star marks what is adsorbed. Each fragment is alone in its cell on a clean face, where a film that grows is crowded and rough. Energies are electronic, with no zero-point energy unless they say so. The slab is Zr18Si36, with its lowest 30 atoms held, in a cell of 0.92 nm² by 27.5 Å, with a dipole correction. Its k-mesh is 2×2 shifted for structures and 3×3 for energies, which are extrapolated from a Gaussian smearing of 0.2 eV. Each energy had a search for lower electronic states. rev-vdW-DF2's also tested for a magnet, and the other methods have spin only where it found one. Free molecules and solids were relaxed in rev-vdW-DF2 too, in cells and meshes of their own, and each method has one cutoff for them and the slab. Atoms count as bonded within 1.22 times the sum of their covalent radii plus 0.1 Å, and hollows of different stacking aren't told apart. Wavenumbers are with the slab held still, so by the reduced mass the stretch of a bond to one of its atoms is too low, by up to about half where that atom is much the lighter.", "search": "The learned potential PET-MAD relaxed 112 starts, which were made by docking it at random sites. It then tried 96 changes to the lowest. Another learned potential relaxed 144 more starts. DFT relaxed 5 of the proposed structures.", "known_errors": ["Against 9 binding energies of H, O and small molecules on Ru, Rh and Ir, derived from measurements, the mean absolute error was 0.33 eV (29% of the mean size) in rev-vdW-DF2, 0.49 (43%) in r²SCAN+rVV10, 0.33 (29%) in optB88-vdW and 0.29 (25%) in RPBE. In rev-vdW-DF2, all of them were too strong. RPBE's error is mostly that of NH₃ and two alkanes, which it binds too weakly or not at all. In rev-vdW-DF2, 7 differences between them of over 0.2 eV (0.61 on average) were 25% off, and 100% had the right sign. So rev-vdW-DF2 missed our pass mark (0.2 eV and 25%, with differences under 50% off and 85% right in sign). Trends between faces are barely tested. No measured case had a halogen, a precursor or a large ligand, or was on Mo or a compound.", "A random 75 early fragments were searched again, about three times as hard and from another seed. In rev-vdW-DF2 that found a state over 0.1 eV lower (3% of a mean formation energy) in 6 of them, by at most 0.8 eV. The larger ones among them had had about 50 to 65 starts on PET-MAD, where later ones have 112."], "first_starts_that_became_something_else_on_PET-MAD": {"[CH3][C]12[CH][CH][CH][CH]1[SiH]2*": 13, "cyclo[C(CH3)CH(SiH)CHCHCH]*": 3, "(MeCp)* + SiH*": 2, "[CH3][C]12[CH][CH][C][CH]1[SiH]2* + H*": 1, "others": 4}, "formation_energy_eV": {"reaction": "6 CH4(g) + SiH4(g) → cyclo[C(CH3)(SiH)CHCHCHCH]* + 10 H2(g)", "rev-vdW-DF2": 5.25, "r²SCAN+rVV10": 5.97, "optB88-vdW": 5.36, "RPBE": 7.42, "range": "2.17 eV, 36% of their mean size (0.72 eV without RPBE)", "signs": "agree"}, "in_rev-vdW-DF2": {"bonded": "Si to 2 Si and 1 Zr; C to 1 Si (×2)", "bonds_to_the_slab_Å": {"Si6–Si(s)": [2.42, 2.51], "Si6–Zr(s)": [2.78], "C8–Si(s)": [2.0], "C14–Si(s)": [1.97]}, "own_bonds_Å": {"C1–C5": 1.54, "C5–Si6": 1.95, "Si6–H7": 1.5, "C5–C8": 1.56, "C8–C10": 1.49, "C10–C12": 1.36, "C5–C14": 1.57, "C12–C14": 1.5}, "bader_charge_e": -1.16, "bader_charges_e": {"C1": 0.02, "C5": -0.56, "Si6": 1.16, "C8": -0.52, "C10": -0.1, "C12": -0.11, "C14": -0.56}, "work_function_eV": {"clean": 4.95, "with_it": 4.08}, "d_band_centre_of_the_bonded_atoms_when_clean_eV": 1.29, "largest_move_of_a_slab_atom_Å": 0.2, "poses_and_their_eV_above_it_on_the_structures_mesh": [["Si to 2 Si and 1 Zr; C to 1 Si (×2)", 0.0], ["Si to 2 Si and 2 Zr; H to 1 Zr", 0.0], ["Si to 2 Si and 1 Zr; C to 1 Si (×2)", 0.03], ["Si to 1 Si and 1 Zr; C to 1 Si (×2)", 0.25]], "structure_Å": "C1 0.00 0.00 3.52; H2 0.45 0.85 4.05; H3 0.39 -0.93 3.96; H4 -1.09 0.02 3.68; C5 0.32 0.07 2.01; Si6 -0.52 -1.46 1.13; H7 -1.15 -2.32 2.19; C8 1.88 0.12 1.83; H9 2.40 -0.46 2.60; C10 2.17 1.59 1.87; H11 3.15 2.00 2.09; C12 1.05 2.33 1.66; H13 1.00 3.42 1.68; C14 -0.16 1.46 1.46; H15 -1.07 1.81 1.97; Zr(s) 0.33 -0.96 -1.47; Si(s) -2.37 -1.30 -0.44; Si(s) 0.79 -3.32 0.07; Si(s) 2.73 -0.47 0.12; Si(s) -0.27 1.59 -0.50"}, "run_times": ["a search for a fragment's poses with the learned potential PET-MAD (69 atoms): 617 s on 16 vCPUs (Intel Xeon).", "relaxations with a learned potential, and not DFT (69 atoms): 25 s on one shared H100.", "rev-vdW-DF2 relaxation of a slab, 6 runs (54 to 69 atoms): 18 to 494 s each on 16 vCPUs (AMD EPYC, Intel Xeon).", "rev-vdW-DF2 single point on a slab, with a search for lower electronic states, 4 runs (54 to 69 atoms): 10 to 330 s each on 16 vCPUs (AMD EPYC, Intel Xeon).", "r²SCAN+rVV10 single point on a slab, with a search for lower electronic states, 2 runs (54 to 69 atoms): 90 to 227 s each on 16 vCPUs (Intel Xeon).", "optB88-vdW single point on a slab, with a search for lower electronic states, 2 runs (54 to 69 atoms): 36 to 75 s each on 16 vCPUs (Intel Xeon).", "RPBE single point on a slab, with a search for lower electronic states, 2 runs (54 to 69 atoms): 42 to 72 s each on 16 vCPUs (Intel Xeon).", "rev-vdW-DF2 force constants of an adsorbate by finite differences in the DFT code, 3 runs (69 atoms): 255 to 310 s each on 16 vCPUs (AMD EPYC, Intel Xeon)."]}